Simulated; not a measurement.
{"formula": "Zr6As2S", "space_group": "C2/m", "property": "orbital make-up of the electronic states", "method": {"name": "r²SCAN, with Löwdin's projections of the states", "program": "our DFT code", "known_error": "In our tests on 61 crystals, our DFT code and VASP agreed within 0.05 eV on a centre and 1 point on a share nine times in ten, but another choice of orbitals often changes a share by 10 to 60% of itself, and typically moves a centre by 0.1 eV, or by 0.3 for an early metal's d and 0.7 for a metal's p."}, "notes": ["Our DFT code projects the states on free atoms' orbitals, made orthogonal by Löwdin's method, and our own script averages over energy, so counts and shares are approximate.", "A shell's centre is the mean energy of the middle 80% of its filled states, over all its element's atoms, and its marks are the means around their 10% and 90% points. Its count includes its share of the bonds, so a formally empty shell has one too.", "Energies are from the Fermi level, and states are counted down to −17 eV. A shell may have gaps between its marks, so its centre is a mean and needn't be a level. Weight in a distant band can pull a mark far out, and the centre too.", "Densities of states are of both spins, and are converged to about 5%, except beside narrow peaks and in dips. Those at the Fermi level are averaged over about 0.1 eV, so beside a steep edge they take in its tail.", "The rest of the states lies in shells that aren't named, such as most elements' outer s, or in no orbital, as between the atoms. Most metals' empty p shells aren't projected on, so their neighbours' counts and shares take in part of that weight."], "structure": {"cell": {"a": 11.27, "b": 3.695, "c": 8.679, "beta": 90.68}, "sites": [["Zr", "4i", 0.058, 0, 0.7218], ["Zr", "4i", 0.3537, 0, 0.9438], ["Zr", "4i", 0.3584, 0, 0.558], ["As", "4i", 0.2544, 0, 0.2551], ["S", "2a", 0, 0, 0]], "relaxed_in": "r²SCAN", "starting_structure": "a calculated one from the Alexandria database"}, "values": {"filled_shells": {"Zr 4d": {"electrons_per_atom": 3.2, "centre_eV": -1.95, "lower_mark_eV": -6.3, "upper_mark_eV": -0.4}, "As 4s": {"electrons_per_atom": 1.5, "centre_eV": -11.85, "lower_mark_eV": -12.2, "upper_mark_eV": -10.2}, "As 4p": {"electrons_per_atom": 3.7, "centre_eV": -4.0, "lower_mark_eV": -5.2, "upper_mark_eV": -2.4}, "S 3p": {"electrons_per_atom": 4.3, "centre_eV": -6.14, "lower_mark_eV": -6.8, "upper_mark_eV": -4.3}}, "states_at_the_fermi_level_per_eV_per_atom": 0.71, "mean_states_per_eV_per_atom_in_ranges_from_the_fermi_level": {"−1.5 to 0 eV": 0.84, "−0.3 to 0 eV": 0.64, "0 to 0.3 eV": 0.61, "0 to 1.5 eV": 0.63}, "shares_at_the_fermi_level_percent": {"Zr 4d": 88, "As 4p": 2, "S 3p": 1, "As 4s": 1, "the rest": 8}, "states_at_the_fermi_level_per_eV_per_atom_of_its_element": {"Zr 4d": 0.94, "As 4s": 0.018, "As 4p": 0.077, "S 3p": 0.066}}, "ground_state": {"method": "r²SCAN", "program": "our DFT code", "energy_above_hull_meV_per_atom": 41, "magnetic_order": "none"}, "notes_on_the_results": {"notes": ["Within 1.5 eV of the Fermi level the density of states, per eV and atom and averaged over about 0.1 eV, is highest (1.17) at −0.65 eV. It stays above half of that from −2.03 to +0.18 eV, which reaches beyond those 1.5 eV. Within 1.5 eV of the Fermi level it is lowest (0.39) at +0.40 eV."]}, "run_times": {"this_property": ["Our DFT code, r²SCAN single point with density of states (9 atoms, 400 k-points, 2,888-point k-mesh for the density of states): 43 s on 16 vCPUs (AMD EPYC)."]}}